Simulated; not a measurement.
{"property": "cleavage", "host": "Mo", "host_structure": "bcc", "plane": "(1 0 0)", "series": ["The cleavage of bcc Mo", "The cleavage of bcc crystals on (1 0 0)"], "definition": "The work of separation is the energy to part the crystal at a cut, per unit area, and so is the sum of the two new faces' energies. The rigid one moves the two sides apart with no atom relaxed, and the traction is its slope with the opening. The cut is the one with the lowest relaxed work that was found in the plane's own cell, and the lowest work also counts any wider cell that was searched. Griffith's toughness is the stress intensity at which a sharp mode-I crack on this plane releases the lowest work, by anisotropic elasticity in plane strain. It is given as a range over the directions of the crack's front. It leaves out lattice trapping and plastic flow, so a ductile metal's real toughness is far higher. The z axis is the plane's normal, so a slab's upper face is (1 0 0).", "method": "r²SCAN in VASP 6.6.1 (a patched build), on 10 atoms that are 15.8 Å thick, in a cell of 3.15 × 3.15 Å, with about 12.5 Å of vacuum once they're apart. The learned potential PET-MAD ranked 1 cut of the plane's own cell, and searched the lowest for other forms, in 32 relaxations from shakes and bursts of heat. It searched 2 doubled cells and the 2×2 one likewise, for reconstructions and stepped cuts, in 271 more. r²SCAN then relaxed the starts that are listed, and every value and structure here is DFT's. No atom was added or removed, and a reconstruction of a longer period would be missed. Proposed forms in which a layer peels off, or a whole dense plane of a clean face slides onto other sites, were left out, since in a metastable crystal they begin another phase. The slab's middle, with 2 of its atoms, was held as in the crystal. The rest was relaxed on 121 k-points, and the energy is on 324 k-points, with Methfessel–Paxton smearing of 0.16 eV and, where its faces differ, a dipole correction. A relaxation had that only if the slab has a gap and its two vacuum levels differ by over 1 eV. The closed cell has the same points in the plane, and its cut was opened by lengthening its third vector, with fewer points along that as it opens, which can move the curve's tail by up to 3% of the work. All values are from plane waves to 600 eV and the PAW dataset Mo_sv_GW. Stresses were corrected for the basis's Pulay stress. Moments, parallel on each face, were tried on any d elements among the atoms that lose bonds. A magnetic state is given if it's over 4 meV lower, so where moments are just setting in, a traction can be too high by a few per cent of the peak. PBEsol, RPBE and r²SCAN+rVV10 repeated the key energies, and the traction at r²SCAN's peak, as single points on its structures, strained to their own lattices, but for r²SCAN+rVV10, which is on r²SCAN's. The other functionals had the starting moments of r²SCAN's magnetic states, and tried no others. Bader's charges are from critic2. Neighbours are listed out to 3.33 Å, or to 1.22 times the nearest one's distance if that is more, and gaps are those on the k-mesh. There is no spin–orbit coupling, zero-point motion or temperature.", "known_errors": "The main method missed its check against published measurements, most of them taken from abstracts or at second hand: Griffith's toughness was off by 64% (1.3 MPa√m) at the median of 12 measured planes of metallic crystals, and too low in 9, as plastic flow adds to the real one, and the order was right in 60% of the pairs whose measurements differ by over 30%. The plane of lowest toughness was one that is seen to cleave most readily in 36 of 47 crystals. In a sample of planes, a finer k-mesh or a thicker slab moved the work by under 1%, but by 3% where a face reconstructs deeply. Single points in a second code, our DFT code, on the same structures gave most works within 2%, and all within about 4%. With dispersion a slab still attracts its images: twice the vacuum raised such functionals' works by up to 0.013 J/m², which is 3% of a layered crystal's. A harder search of the wider cells was then added wherever a wider form competes, except in metallic elements, but such a plane may have a still lower one. The traction is that of the cut of the lowest rigid work, and on the learned potential another cut's peak is over 10% lower in 4% of planes.", "doubts": ["Some of these results are doubtful; see the notes after them."], "rigid_work_of_separation_J_per_m2": {"r2SCAN": 7.61, "PBEsol": 7.75, "RPBE": 6.63, "r2SCAN+rVV10": 8.29}, "relaxed_work_of_separation_J_per_m2": {"r2SCAN": 7.01, "PBEsol": 7.18, "RPBE": 6.07, "r2SCAN+rVV10": 7.69}, "relaxed_work_of_separation_in_a_wider_cell_J_per_m2": {"r2SCAN": 6.84, "PBEsol": 7.12, "RPBE": 5.98, "r2SCAN+rVV10": 7.51}, "agreement_on_the_lowest_work": "The methods span 1.53 J/m², or 22% of their mean size.", "peak_traction_GPa": {"r2SCAN": 43.5, "PBEsol": 43.1, "RPBE": 37.8, "r2SCAN+rVV10": 45.2}, "agreement_on_the_traction": "The methods span 7.4 GPa, or 17% of their mean size.", "opening_at_the_peak_r2SCAN_ang": 0.68, "Griffith_toughness_r2SCAN_MPa_sqrt_m": [1.57, 1.58], "stiffness_along_the_normal_r2SCAN_GPa": 487, "cut": {"bonds_broken_in_the_cell": "4 Mo–Mo of 2.73 Å, 2 Mo–Mo of 3.15 Å", "outermost_atoms": "1 Mo on both faces", "gap_between_its_atomic_planes_ang": 1.58, "bonds_broken_per_nm2": 60.4, "rigid_work_per_broken_bond_r2SCAN_eV": 0.79}, "perfect_crystal_r2SCAN": {"space_group": "Im-3m (229)", "conventional_cell_to_which_the_indices_refer": {"a_ang": 3.151}, "atoms": [{"element": "Mo", "neighbours_ang": "8 Mo at 2.729, 6 Mo at 3.151", "bader_charge_e": 0.0}]}, "rigid_opening_r2SCAN": {"columns": ["opening_ang", "energy_J_per_m2", "traction_GPa", "largest_moment_muB"], "rows": ["0 | 0.0 | -0.22 | –", "0.15 | 0.175 | 21.8 | –", "0.3 | 0.609 | 34.5 | –", "0.45 | 1.179 | 40.6 | –", "0.6 | 1.807 | 43.1 | –", "0.68 | 2.154 | 43.5 | –", "0.8 | 2.674 | 42.7 | –", "1.05 | 3.681 | 37.1 | –", "1.4 | 4.832 | 28.9 | –", "1.9 | 5.994 | 18.0 | –", "2.6 | 6.845 | 8.15 | 0.8", "3.6 | 7.356 | 2.96 | 0.84", "apart | 7.613 | – | 0.84"]}, "starts_on_the_coarser_mesh_r2SCAN": [{"start": "the rigid cut", "work_J_per_m2": 7.01, "ended": "as the one given"}, {"start": "a shake of the best", "work_J_per_m2": 7.01}, {"start": "the potential's lowest", "cells": 2, "work_J_per_m2": 6.84, "ended": "as the one given"}], "relaxed_slab_r2SCAN": {"work_function_eV": 3.78, "outermost_atoms_of_either_face": [{"element": "Mo", "depth_ang": 0.0, "moved_outwards_ang": -0.17, "moved_sideways_ang": 0.0, "neighbours_ang": "4 Mo at 2.610, 1 Mo at 3.004, 4 Mo at 3.151", "bader_charge_e": -0.14}, {"element": "Mo", "depth_ang": 1.36, "moved_outwards_ang": 0.05, "moved_sideways_ang": 0.0, "neighbours_ang": "4 Mo at 2.610, 4 Mo at 2.770, 4 Mo at 3.151, 1 Mo at 3.178", "bader_charge_e": 0.09}], "structure": {"cell_ang": [[3.151, 0.0, 0.0], [0.0, 3.151, 0.0], [0.0, 0.0, 26.7]], "atoms_ang": ["Mo 1.576 -1.576 6.415", "Mo 3.151 -3.151 7.775", "Mo 4.727 -4.727 9.420", "Mo 6.303 -6.303 10.952", "Mo 7.878 -7.878 12.553", "Mo 9.454 -9.454 14.128", "Mo 11.030 -11.030 15.729", "Mo 12.606 -12.606 17.262", "Mo 14.181 -14.181 18.907", "Mo 15.757 -15.757 20.266"]}}, "slab_in_the_wider_cell_r2SCAN": {"cell": "4.46 × 4.46 Å", "sort": "a reconstruction of the same cut", "work_function_eV": 3.98, "outermost_atoms_of_either_face": [{"element": "Mo", "depth_ang": 0.0, "neighbours_ang": "1 Mo at 2.463, 2 Mo at 2.666, 2 Mo at 2.827, 1 Mo at 2.849, 1 Mo at 3.054", "bader_charge_e": -0.1}, {"element": "Mo", "depth_ang": 1.44, "neighbours_ang": "1 Mo at 2.463, 2 Mo at 2.666, 3 Mo at 2.744, 1 Mo at 2.754, 1 Mo at 2.849, 2 Mo at 3.130, 3 Mo at 3.170", "bader_charge_e": 0.06}], "structure": {"cell_ang": [[3.151, -3.151, 0.0], [3.151, 3.151, 0.0], [0.0, 0.0, 26.7]], "atoms_ang": ["Mo 1.749 -1.403 6.357", "Mo 3.141 -3.162 7.797", "Mo 4.731 -4.723 9.402", "Mo 6.304 -6.302 10.962", "Mo 7.879 -7.878 12.552", "Mo 9.455 -9.454 14.128", "Mo 11.030 -11.030 15.718", "Mo 12.602 -12.609 17.278", "Mo 14.192 -14.171 18.883", "Mo 15.584 -15.930 20.322", "Mo 4.555 -1.749 6.357", "Mo 6.314 -3.141 7.797", "Mo 7.875 -4.731 9.402", "Mo 9.454 -6.303 10.962", "Mo 11.030 -7.878 12.552", "Mo 12.606 -9.454 14.128", "Mo 14.182 -11.029 15.718", "Mo 15.761 -12.602 17.278", "Mo 17.323 -14.192 18.883", "Mo 19.082 -15.584 20.322"]}}, "notes_on_the_results": {"doubts": ["From either of two starts, a single point for PBEsol's value kept under half the moments of the state that it repeats, so it may be another magnetic state's.", "From either of two starts, a single point for RPBE's value kept under half the moments of the state that it repeats, so it may be another magnetic state's.", "r²SCAN gave the host's atoms at the faces moments of up to 0.84 μB, though the crystal isn't a magnet. It tends to overstate metals' magnetism."]}, "run_times": ["r²SCAN relaxation of the crystal, in VASP (1 atoms): 178 s on 16 vCPUs (AMD EPYC).", "a search of cuts and their faces on the learned potential PET-MAD (10 atoms): 68 s on 16 vCPUs (Intel Xeon).", "r²SCAN relaxation of a slab, in VASP, 3 runs (10 to 20 atoms): 696 to 2,507 s each on 16 vCPUs (AMD EPYC).", "r²SCAN trial of moments, in VASP, 2 runs (10 to 20 atoms): 697 to 4,171 s each on 16 vCPUs (AMD EPYC).", "r²SCAN relaxation of a slab, from a shake, in VASP (10 atoms): 1,713 s on 16 vCPUs (AMD EPYC).", "r²SCAN single point of the closed cell, in VASP (10 atoms): 252 s on 16 vCPUs (Intel Xeon).", "r²SCAN single point of a slab, in VASP, 4 runs (10 to 20 atoms): 324 to 5,001 s each on 16 vCPUs (AMD EPYC, Intel Xeon).", "r²SCAN single point of a partly opened cut, in VASP, 11 runs (10 atoms): 265 to 2,605 s each on 16 vCPUs (AMD EPYC, Intel Xeon).", "PBEsol relaxation of the crystal, in VASP (1 atoms): 78 s on 16 vCPUs (AMD EPYC).", "PBEsol single point of the closed cell, in VASP (10 atoms): 196 s on 16 vCPUs (Intel Xeon).", "PBEsol single point of a slab, in VASP, 5 runs (10 to 20 atoms): 236 to 1,200 s each on 16 vCPUs (AMD EPYC, Intel Xeon).", "PBEsol single point of a partly opened cut, in VASP (10 atoms): 234 s on 16 vCPUs (AMD EPYC).", "RPBE relaxation of the crystal, in VASP (1 atoms): 36 s on 16 vCPUs (AMD EPYC).", "RPBE single point of the closed cell, in VASP (10 atoms): 218 s on 16 vCPUs (AMD EPYC).", "RPBE single point of a slab, in VASP, 5 runs (10 to 20 atoms): 292 to 1,537 s each on 16 vCPUs (AMD EPYC).", "RPBE single point of a partly opened cut, in VASP (10 atoms): 327 s on 16 vCPUs (AMD EPYC).", "r²SCAN+rVV10 single point of the closed cell, in VASP (10 atoms): 308 s on 16 vCPUs (AMD EPYC).", "r²SCAN+rVV10 single point of a slab, in VASP, 4 runs (10 to 20 atoms): 1,003 to 1,893 s each on 16 vCPUs (AMD EPYC, Intel Xeon).", "r²SCAN+rVV10 single point of a partly opened cut, in VASP (10 atoms): 457 s on 16 vCPUs (AMD EPYC).", "a search of faces in a wider cell on the learned potential PET-MAD, 3 runs (20 to 40 atoms): 117 to 370 s each on 16 vCPUs (AMD EPYC, Intel Xeon).", "r²SCAN phonons and stiffness of the unstrained crystal, in VASP (32 atoms): 2,504 s on 32 vCPUs (Intel Xeon)."]}